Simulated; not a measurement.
{"formula": "K2NiF6", "space_group": "Fm-3m", "property": "large polarons", "method": {"name": "r²SCAN+U (U = 2.4 eV on Ni), by Fröhlich's model and Feynman's solution of it, from the band masses, the Born charges and the vibrations at Γ", "program": "dft", "known_error": "In our tests on six simple semiconductors and halides, the electrons' coupling lay within 20% of the value that follows from measurements in five (listed by Devreese, arXiv:cond-mat/0004497) and was half of it in CuCl (whose measured phonon we took from memory), and holes, edges of d or f bands and compounds of Pb, Bi or Po weren't tested."}, "notes": ["Masses are in electron masses, at the polar phonons' energy from each band edge, and α is the Fröhlich coupling. The model leaves out short-range forces, which can trap a carrier whatever its α.", "The remaining notes are on the crystal's structure and ground state.", "In a compound of low-spin Fe, Co or Ni without moments, the gap in r²SCAN+U can be too wide as well as too narrow."], "caution": "Some of these results are doubtful; see the notes after them.", "values": {"electron_frohlich_coupling": 8.56, "electron_polaron_binding_meV": null, "electron_polaron_mass_m_e": null, "hole_frohlich_coupling": 13.2, "hole_polaron_binding_meV": null, "hole_polaron_mass_m_e": null, "mean_longitudinal_polar_phonon_meV": 29}, "structure": {"cell": {"a": 8.041}, "sites": [["K", "8c", 0.25, 0.25, 0.25], ["Ni", "4a", 0, 0, 0], ["F", "24e", 0.221, 0, 0]], "relaxed_in": "r²SCAN+U (U = 2.4 eV on Ni)", "starting_structure": "a calculated one from the Materials Project"}, "ground_state": {"method": "r²SCAN+U", "program": "dft", "energy_above_hull_meV_per_atom": 0, "magnetic_order": "none"}, "notes_on_the_results": {"notes": ["ε∞ is 2.29 and ε₀ is 4.83, and 1/ε∞ − 1/ε₀, as a mean over directions, is 0.229. The longitudinal polar modes that screen most lie between 22 and 85 meV. One mean stands for them only roughly.", "Electrons, at X: the conductivity mass is 2.7, and α uses ⟨√m⟩² = 2.8. Summed over the polar modes, α is 8.56, and with a mean phonon of 29 meV the length √(ħ/2mω) is 6.9 Å. The polaron is bound by 308 meV, and its mass is 140. The polaron's binding and mass count as no value, since so strongly coupled a carrier may well trap itself and hop, which a large polaron's model doesn't describe.", "Holes, at Γ: the conductivity mass is 6.1, and α uses ⟨√m⟩² = 6.6, over 3 bands. Summed over the polar modes, α is 13.20, and with a mean phonon of 29 meV the length √(ħ/2mω) is 4.5 Å. The polaron is bound by 615 meV, and its mass is 3900. The bands' mixing, which is left out, would make the polaron heavier. By direction and band, the masses run from about 3.3 to 50 or more, so one mass stands for them only roughly. The polaron's binding and mass count as no value, since so strongly coupled a carrier may well trap itself and hop, which a large polaron's model doesn't describe. At X the valence bands are within 0.03 eV of this edge, which a parabola with that conductivity mass wouldn't be, so the holes' values are rough."]}, "run_times": {"this_property": ["r²SCAN+U DFPT Γ-point phonons, permittivity and Born charges with their ground state (9 atoms, 5×5×5 k-mesh, further k-points of its own for the field's response): 22 s on 16 vCPUs (AMD EPYC).", "r²SCAN+U single point with band energies, 2 runs (9 atoms, 7×7×7 k-mesh): 11 s (bands at 49 k-points) and 13 s (bands at 56 k-points) on 4 vCPUs (AMD EPYC).", "Together these used 7.5 vCPU-minutes."]}}